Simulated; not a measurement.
{"material": "amorphous In₈Se₆₁S₃₁", "nominal_atomic_percent": {"In": 8.0, "S": 31.0, "Se": 61.0}, "how_its_cells_were_made": "A learned potential (a NEP) cooled 6 melts of about 100 atoms (starting temperature 1200 K) at 0.7 K/ps, under 0.3 GPa, and another, PET-MAD, annealed them. VASP, in r²SCAN+rVV10 without spin, then relaxed each glass's atoms and volume at 0 K. The melts were cooled under a load, which was chosen to bring six trial glasses near their measured densities. So fast a quench leaves more disorder than a real glass has, and the composition may really crystallise or unmix.", "cell": "Number 5 of 6. One cell's values scatter about the glass's.", "atoms_in_the_cell": {"In": 8, "S": 31, "Se": 61}, "structure": {"method": "A learned potential's quench, last relaxed in r²SCAN+rVV10 by our DFT code.", "cubic_cell_side_angstrom": 14.341, "positions_angstrom": {"In": [[3.57, 0.61, 7.35], [5.92, 13.58, 2.75], [3.96, 11.44, 0.8], [2.53, 11.21, 5.63], [1.45, 14.26, 3.52], [6.61, 12.6, 6.31], [12.7, 0.38, 0.92], [6.99, 1.6, 6.67]], "S": [[2.27, 6.83, 10.27], [3.9, 0.82, 3.19], [8.61, 6.01, 13.01], [2.46, 10.57, 9.22], [5.64, 10.15, 9.37], [3.45, 9.12, 0.0], [9.16, 2.89, 7.02], [13.68, 8.69, 10.87], [12.63, 3.4, 8.55], [1.66, 4.41, 12.86], [0.81, 3.24, 14.31], [12.92, 1.53, 9.32], [3.36, 0.41, 9.79], [2.3, 7.01, 2.89], [5.84, 7.62, 12.42], [10.0, 14.3, 11.78], [12.97, 10.27, 11.93], [4.25, 11.65, 9.46], [6.93, 6.81, 4.4], [12.31, 13.0, 6.9], [4.21, 13.11, 5.74], [1.39, 8.07, 4.39], [8.64, 10.06, 11.35], [1.68, 13.71, 13.16], [4.81, 3.21, 13.08], [8.5, 6.89, 3.14], [10.25, 4.83, 12.96], [9.26, 1.63, 10.83], [1.58, 12.24, 11.76], [3.83, 2.37, 1.86], [5.61, 5.4, 3.65]], "Se": [[3.94, 5.3, 10.4], [6.97, 14.03, 8.4], [12.42, 8.66, 1.68], [0.3, 8.98, 0.91], [10.4, 11.79, 0.2], [5.73, 6.78, 10.4], [0.37, 7.4, 13.55], [2.66, 4.08, 4.87], [9.74, 10.11, 3.48], [1.54, 4.95, 2.93], [12.65, 8.69, 8.86], [4.79, 2.87, 6.93], [6.82, 13.98, 0.31], [1.64, 12.73, 0.85], [4.35, 9.32, 12.36], [7.31, 2.86, 1.81], [0.24, 8.56, 7.57], [5.62, 9.23, 7.34], [10.23, 0.82, 2.22], [10.02, 8.5, 10.66], [10.7, 6.06, 5.98], [10.73, 0.19, 6.8], [6.98, 2.92, 12.92], [12.08, 1.9, 13.25], [11.37, 1.15, 4.72], [1.23, 11.78, 7.86], [12.23, 6.47, 2.51], [3.12, 8.69, 5.69], [8.83, 7.43, 8.9], [8.54, 11.67, 9.84], [12.67, 12.15, 0.65], [3.75, 1.57, 14.08], [11.82, 10.33, 4.55], [10.52, 12.89, 10.15], [9.23, 7.9, 14.12], [12.71, 6.41, 4.83], [7.64, 8.14, 1.41], [12.99, 3.76, 0.01], [11.28, 11.07, 6.72], [0.09, 1.74, 10.96], [7.36, 10.18, 6.06], [6.48, 3.41, 3.96], [9.62, 8.09, 6.8], [1.17, 0.83, 6.15], [0.47, 6.2, 7.31], [13.82, 12.13, 11.07], [10.13, 3.21, 5.12], [2.17, 2.27, 9.99], [0.61, 5.61, 9.6], [7.07, 1.53, 10.94], [5.63, 12.44, 13.35], [11.67, 5.55, 11.38], [5.17, 11.16, 3.01], [7.66, 14.31, 4.58], [9.35, 12.09, 2.28], [0.88, 3.19, 6.09], [2.41, 6.22, 13.87], [14.15, 1.65, 2.62], [9.68, 3.04, 1.8], [10.92, 4.54, 9.38], [0.88, 11.78, 3.77]]}}, "density": {"method": "The volume that VASP's r²SCAN+rVV10 gave after the learned potential's quench.", "known_error": "It was about 4% under the measured density in 32 chalcogenide glasses and films.", "g_per_cm3": 3.79}, "thermal_conductivity": {"method": "Calculated by the harmonic theory of Allen and Feldman, in r²SCAN+rVV10 without spin, by our plane-wave PAW DFT code. That relaxed the cell's atoms again at its volume, to 0.003 eV/Å, and found its force constants by perturbation theory, at 300 eV and Γ. They were interpolated to 4×4×4 wavevectors. The long-ranged forces of the Born charges are left out in this cell, where the filled and empty levels at that k-point, which may be a defect's, lie within 0.5 eV, and the levels there are smeared by 0.05 eV. A mode's diffusivity sums its couplings to the others by the heat flux, and we gave that sum's delta function a Gaussian's standard deviation of 0.39 meV, which is four spacings of the lower half of the modes. The modes have Bose–Einstein statistics, and the structure is frozen at every temperature. Anharmonicity, the long free paths of sound waves, any electrons' heat and a film's interfaces are left out.", "known_error": "It usually reads low, and it failed its check on changes. For about 35 chalcogenide glasses and films at room temperature, it gave a median of about 0.75 of the measured value, and 0.6 to 1.15 for eight in ten. Most bulk selenides read about 0.7, as did Ge₂Sb₂Te₅, the best-measured film, while one laboratory's films and two Te-rich glasses mostly read high. It followed the changes among bulk Ge–Ga–Se glasses, but among like tellurides it did worse than assuming none. Other temperatures are unchecked, and many such glasses soften or crystallise below 600 K.", "at_300_k_w_per_m_k": 0.136, "along_x_y_and_z_at_300_k_w_per_m_k": [0.123, 0.141, 0.145], "by_temperature_w_per_m_k": {"100 K": 0.128, "150 K": 0.133, "200 K": 0.135, "250 K": 0.136, "300 K": 0.136, "400 K": 0.137, "500 K": 0.137, "600 K": 0.137}}, "run_times": ["r²SCAN+rVV10 relaxation, perturbation theory and Allen–Feldman sums in our DFT code (100 atoms): 758 s on 16 vCPUs (AMD EPYC)."]}